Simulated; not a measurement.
{"material": "amorphous SiO₂/largely crystalline HfO₂ with an oxide layer of 75% Ta and 25% Pm", "family": "dipole layers between amorphous silica and largely crystalline hafnia", "design": {"dopant": "Pm", "codopant": "Ta", "share": 75}, "added_cations_1e14_per_cm2": {"Pm": 1.81, "Ta": 5.44}, "method": "Learned potentials made this structure. NEP89 quenched the two films, and PET-MAD relaxed them, and then, with every mass set to 25 u, melted the middle of the stack at 5000 K, held it at 3200 K for 4.5 ps, cooled it to 1400 K in 9 ps and then to 100 K, and relaxed it. r²SCAN in our DFT code at 500 eV (PAW, Γ point, dipole correction) then relaxed it for up to 12 steps, towards 0.12 eV/Å. Atoms tagged 0 stayed where the potentials put them, and those tagged 2 moved as one body. The undoped stacks' and crystalline oxides' values were calculated beforehand in our DFT code, with the same PAW files. A threshold shift is the vacuum step of a blank, which is the same stack with a layer of HfO₂, less this stack's. The learned potential is poor for open 4f shells, so it melted La in place of Pm, and only the DFT relaxation tells the two apart. There Pm is trivalent, with its 4f electrons held in the core, so their levels are left out of the gap.", "check_against_measurements": "This method missed its check: for six elements, differences between mean shifts were 0.32 V off, where 0.25 was allowed and predicting no change gives 0.44. That supports a large change's direction, and not its size. The other quantities are unchecked. No measured shift was compared for Pm.", "limits": "There is no silicon channel, gate metal or fixed charge, and the layer was put at the interface by hand. The potentials have no explicit long-range electrostatics. PET-MAD's energies favour large dipoles more than r²SCAN's do, so it probably exaggerates differences between layers. The slab's free faces can set its gap. The melt's height is fixed by an assumed volume for each oxide, which the added thickness mostly repeats.", "note": "This is one small glass. Its step scatters from glass to glass by 0.6 to 1.2 V, depending on the layer, so only the mean of many is a prediction. A state's shares are as our DFT code divides it among the atoms, and another division would give other shares.", "caution": "Some of these results are doubtful; see the notes after them.", "zero_of_the_shifts": "The blank only adds HfO₂ to HfO₂, which should shift nothing, yet its vacuum step lies 0.26 ± 0.05 V from that of the stack with no layer, for an unknown cause. So the zero of these shifts is unsure by about that much, and those from the blank were mostly more negative than the measured ones. This layer's mean shift is negative from the blank and positive from the stack with no layer, so the calculation doesn't show which way it moves a threshold.", "threshold_shift_of_all_cells_V": {"mean": -0.23, "standard_error": 0.068, "cells": 128, "mean_from_the_stack_with_no_layer": 0.035}, "r2SCAN": {"vacuum_step_hafnia_less_silica_eV": -0.813, "slab_gap_eV": 4.247, "highest_filled_state_shares": {"Si": 0.0, "O": 0.95, "Hf": 0.04, "Pm": 0.0, "Ta": 0.01}, "lowest_empty_state_shares": {"Si": 0.03, "O": 0.41, "Hf": 0.04, "Pm": 0.06, "Ta": 0.46}, "threshold_shift_V": -0.038, "largest_force_left_eV_per_angstrom": 0.12, "dopants": {"Pm": {"effective_coordination_number": 5.63, "oxygen_bond_angstrom": 2.366, "share_of_its_oxygens_on_Si": 0.25, "share_of_its_oxygens_on_Hf": 0.58}, "Ta": {"effective_coordination_number": 4.98, "oxygen_bond_angstrom": 1.938, "share_of_its_oxygens_on_Si": 0.17, "share_of_its_oxygens_on_Hf": 0.67}}, "Si_O_Si_bridges": 44, "oxygens_on_one_Si": 8, "O_O_bonds": 0}, "structure_from_the_learned_potentials": {"cell_angstrom": [10.5, 10.5, 30.0], "elements": "Si O Si O O O O O O Si O O O O Si Si O Si O Si O O O O Si O Si Si O O Si O O Si Si Si O O O Si O Si O O O Si Si Si Si O O O O O O O O O O O Si Si O O Si O O Si O O O O O O O Hf Hf O O Hf O O O Hf O O Hf O Hf O O Hf O Hf O O Hf Hf O O Hf O O Hf O O O O Hf Hf Hf O O O O O Hf O Hf O O O O O O O O Hf Hf O O O Hf Hf Hf O O O O O O Hf Hf O O O Pm O Ta O O Ta O O O Ta Ta O O O O O Pm O Ta O Ta O O O", "tags": "00010100001101010001111001111001111101100101001000011001000111011110001111212111112121212121211111221211212122221112212222211211122122121222122211111111111111111111111111", "positions_angstrom": [[9.522, 5.212, 6.593], [1.116, 10.161, 7.804], [8.882, 2.516, 6.586], [2.084, 9.556, 11.897], [2.77, 6.05, 5.76], [8.222, 3.142, 12.397], [8.828, 3.955, 5.809], [6.67, 3.954, 9.159], [2.35, 8.626, 5.878], [1.227, 9.735, 6.214], [0.183, 7.823, 12.714], [9.848, 5.265, 12.543], [7.623, 1.512, 6.319], [4.694, 8.134, 10.398], [9.323, 7.994, 6.533], [3.372, 4.414, 9.331], [2.025, 3.406, 5.498], [4.542, 7.228, 9.044], [2.175, 1.933, 7.549], [3.017, 0.206, 11.203], [8.444, 1.085, 10.828], [0.788, 1.794, 9.73], [2.563, 1.703, 11.687], [5.944, 7.46, 8.225], [6.15, 8.318, 6.845], [1.841, 2.792, 16.549], [0.109, 6.762, 17.283], [10.079, 7.947, 9.669], [2.821, 0.212, 9.591], [8.635, 5.38, 7.961], [1.447, 2.0, 6.092], [8.084, 8.731, 20.187], [6.144, 2.238, 11.081], [9.445, 6.821, 12.305], [9.534, 3.891, 11.776], [1.52, 2.669, 10.903], [1.71, 0.561, 5.371], [4.247, 3.088, 9.574], [4.136, 9.468, 17.354], [3.375, 7.465, 6.329], [9.518, 6.581, 5.75], [7.442, 1.769, 11.905], [7.717, 8.217, 6.425], [4.211, 5.752, 9.674], [3.365, 7.484, 7.954], [2.111, 4.739, 6.474], [1.585, 8.013, 11.811], [8.258, 4.146, 8.936], [6.875, 0.624, 7.485], [3.033, 4.495, 7.77], [9.944, 7.774, 8.039], [7.107, 0.924, 13.2], [0.356, 2.99, 11.981], [5.924, 9.937, 6.937], [8.842, 2.826, 8.184], [9.631, 9.447, 10.078], [4.935, 7.755, 5.874], [0.576, 4.932, 6.973], [10.242, 9.147, 5.844], [1.093, 7.704, 10.259], [8.244, 10.247, 9.932], [5.776, 2.672, 9.579], [5.98, 1.523, 8.478], [9.131, 7.045, 10.713], [5.568, 9.181, 11.327], [9.14, 4.245, 10.271], [8.234, 6.883, 13.418], [1.67, 0.915, 8.701], [10.326, 1.927, 6.214], [8.086, 10.448, 8.33], [2.097, 4.08, 10.312], [2.454, 9.033, 15.388], [8.362, 1.352, 20.994], [1.674, 0.984, 14.621], [1.354, 4.729, 24.625], [3.162, 0.423, 16.015], [8.36, 6.174, 23.095], [0.07, 9.357, 19.714], [2.684, 7.002, 12.424], [3.155, 7.801, 16.85], [7.879, 3.727, 20.093], [1.403, 1.064, 21.025], [6.603, 2.338, 22.619], [9.802, 2.783, 20.436], [1.348, 2.286, 24.562], [6.985, 0.636, 16.004], [3.103, 3.582, 24.201], [1.353, 6.866, 20.793], [6.604, 3.588, 24.205], [5.891, 3.067, 15.361], [4.858, 9.98, 24.621], [3.04, 2.69, 20.574], [10.101, 7.581, 22.604], [3.187, 7.683, 20.436], [4.516, 1.455, 17.135], [2.793, 9.481, 19.739], [1.258, 2.93, 14.696], [4.59, 0.109, 19.027], [6.608, 10.308, 22.808], [8.36, 9.986, 24.619], [6.568, 2.271, 20.519], [3.108, 5.052, 22.809], [4.79, 1.078, 20.955], [9.904, 7.597, 20.395], [10.104, 10.308, 22.798], [6.004, 3.944, 18.137], [3.102, 2.331, 22.613], [9.553, 6.73, 18.53], [4.858, 0.923, 23.099], [10.108, 8.835, 24.187], [1.355, 0.92, 23.086], [10.096, 2.335, 22.608], [0.804, 5.344, 16.987], [8.041, 3.227, 16.976], [6.619, 6.326, 19.044], [8.356, 2.293, 24.571], [4.858, 6.171, 23.098], [9.859, 4.202, 18.863], [3.109, 8.834, 24.191], [6.618, 7.586, 22.613], [3.111, 7.58, 22.609], [3.11, 10.304, 22.801], [4.852, 4.732, 24.629], [1.465, 0.084, 17.316], [1.229, 3.581, 20.479], [1.357, 7.538, 24.557], [6.366, 1.175, 18.837], [1.216, 3.733, 18.177], [8.013, 4.814, 18.278], [8.367, 7.542, 24.57], [6.607, 5.059, 22.816], [3.666, 6.805, 18.65], [8.355, 0.927, 23.093], [1.357, 6.166, 23.091], [4.807, 5.103, 19.235], [4.85, 2.289, 24.575], [0.114, 1.796, 18.852], [4.863, 7.539, 24.568], [8.357, 4.737, 24.626], [10.106, 5.053, 22.805], [3.072, 4.146, 18.895], [6.613, 8.836, 24.197], [10.103, 3.582, 24.197], [1.358, 9.98, 24.612], [4.573, 10.467, 11.47], [2.962, 1.404, 19.064], [7.794, 4.088, 14.716], [7.778, 5.933, 16.304], [6.703, 7.606, 20.493], [5.201, 5.371, 13.313], [4.814, 6.394, 20.978], [6.407, 10.082, 14.467], [1.278, 7.844, 17.527], [9.885, 3.247, 14.699], [8.345, 6.387, 21.043], [1.23, 0.216, 19.251], [7.971, 7.53, 15.201], [4.908, 3.653, 20.654], [2.49, 4.262, 13.797], [6.904, 9.516, 10.449], [6.298, 8.3, 15.458], [6.044, 8.886, 12.831], [0.272, 9.696, 15.47], [3.625, 6.444, 15.475], [6.303, 2.2, 16.913], [8.503, 9.318, 14.725], [3.541, 5.8, 13.722], [4.666, 0.125, 14.66], [9.824, 7.472, 15.995], [5.282, 8.83, 20.051]]}, "structure_after_r2SCAN": {"cell_angstrom": [10.5, 10.5, 30.0], "elements": "Si O Si O O O O O O Si O O O O Si Si O Si O Si O O O O Si O Si Si O O Si O O Si Si Si O O O Si O Si O O O Si Si Si Si O O O O O O O O O O O Si Si O O Si O O Si O O O O O O O Hf Hf O O Hf O O O Hf O O Hf O Hf O O Hf O Hf O O Hf Hf O O Hf O O Hf O O O O Hf Hf Hf O O O O O Hf O Hf O O O O O O O O Hf Hf O O O Hf Hf Hf O O O O O O Hf Hf O O O Pm O Ta O O Ta O O O Ta Ta O O O O O Pm O Ta O Ta O O O", "tags": "00010100001101010001111001111001111101100101001000011001000111011110001111212111112121212121211111221211212122221112212222211211122122121222122211111111111111111111111111", "positions_angstrom": [[9.522, 5.212, 6.593], [1.116, 10.161, 7.804], [8.882, 2.516, 6.586], [2.057, 9.626, 11.86], [2.77, 6.05, 5.76], [8.049, 3.284, 12.292], [8.828, 3.955, 5.809], [6.67, 3.954, 9.159], [2.35, 8.626, 5.878], [1.227, 9.735, 6.214], [0.065, 7.95, 12.627], [9.919, 5.4, 12.383], [7.623, 1.512, 6.319], [4.689, 8.147, 10.378], [9.323, 7.994, 6.533], [3.337, 4.428, 9.333], [2.025, 3.406, 5.498], [4.542, 7.228, 9.044], [2.175, 1.933, 7.549], [3.02, 0.254, 11.189], [8.365, 1.138, 10.833], [0.765, 1.79, 9.721], [2.546, 1.752, 11.654], [5.944, 7.46, 8.225], [6.15, 8.318, 6.845], [1.311, 3.101, 16.223], [-0.482, 7.067, 16.921], [10.081, 8.019, 9.638], [2.843, 0.244, 9.573], [8.635, 5.38, 7.961], [1.447, 2.0, 6.092], [7.39, 9.117, 19.776], [6.02, 2.265, 11.047], [9.37, 6.902, 12.169], [9.461, 3.97, 11.814], [1.466, 2.69, 10.89], [1.71, 0.561, 5.371], [4.205, 3.098, 9.511], [3.523, 9.752, 17.032], [3.375, 7.465, 6.329], [9.518, 6.581, 5.75], [7.332, 1.858, 11.862], [7.717, 8.217, 6.425], [4.193, 5.757, 9.683], [3.365, 7.484, 7.954], [2.111, 4.739, 6.474], [1.512, 8.106, 11.792], [8.258, 4.146, 8.936], [6.875, 0.624, 7.485], [3.033, 4.495, 7.77], [9.944, 7.774, 8.039], [6.919, 1.077, 13.168], [0.287, 3.022, 11.978], [5.924, 9.937, 6.937], [8.842, 2.826, 8.184], [9.646, 9.523, 10.073], [4.935, 7.755, 5.874], [0.576, 4.932, 6.973], [10.242, 9.147, 5.844], [1.087, 7.768, 10.231], [8.23, 10.28, 9.946], [5.734, 2.695, 9.538], [5.98, 1.523, 8.478], [9.083, 7.107, 10.576], [5.552, 9.18, 11.324], [9.151, 4.242, 10.258], [8.032, 6.924, 13.087], [1.67, 0.915, 8.701], [10.326, 1.927, 6.214], [8.086, 10.448, 8.33], [2.051, 4.098, 10.297], [1.974, 9.234, 14.98], [7.658, 1.745, 20.622], [1.095, 1.197, 14.323], [0.624, 5.159, 24.244], [2.649, 0.64, 15.601], [7.629, 6.604, 22.714], [-0.611, 9.708, 19.254], [2.599, 7.073, 12.39], [2.597, 8.077, 16.512], [7.225, 4.113, 19.721], [0.621, 1.445, 20.63], [5.872, 2.768, 22.238], [9.145, 3.119, 20.035], [0.617, 2.715, 24.182], [6.477, 0.893, 15.927], [2.372, 4.011, 23.821], [0.641, 7.266, 20.43], [5.874, 4.018, 23.825], [5.356, 3.214, 14.959], [4.127, 10.409, 24.241], [2.391, 3.088, 20.198], [9.37, 8.011, 22.223], [2.478, 8.075, 20.084], [3.893, 1.74, 16.784], [2.114, 9.875, 19.399], [0.819, 3.177, 14.363], [3.91, 0.49, 18.68], [5.877, 10.738, 22.428], [7.629, 10.416, 24.239], [5.89, 2.691, 20.155], [2.377, 5.482, 22.429], [4.069, 1.505, 20.581], [9.203, 7.991, 20.016], [9.373, 10.737, 22.417], [5.34, 4.269, 17.776], [2.371, 2.761, 22.233], [8.938, 7.077, 18.15], [4.127, 1.352, 22.719], [9.376, 9.265, 23.807], [0.624, 1.349, 22.706], [9.365, 2.765, 22.227], [0.28, 5.684, 16.678], [7.418, 3.558, 16.624], [5.938, 6.698, 18.651], [7.625, 2.723, 24.19], [4.127, 6.6, 22.717], [9.205, 4.54, 18.455], [2.378, 9.263, 23.811], [5.887, 8.016, 22.232], [2.38, 8.009, 22.228], [2.378, 10.734, 22.42], [4.121, 5.161, 24.249], [0.911, 0.37, 16.941], [0.556, 3.947, 20.069], [0.626, 7.968, 24.176], [5.691, 1.539, 18.526], [0.591, 4.037, 17.81], [7.383, 5.178, 17.903], [7.636, 7.972, 24.189], [5.876, 5.488, 22.435], [2.951, 7.155, 18.332], [7.624, 1.356, 22.712], [0.626, 6.595, 22.71], [4.142, 5.484, 18.872], [4.119, 2.718, 24.194], [-0.564, 2.142, 18.417], [4.132, 7.969, 24.187], [7.626, 5.166, 24.246], [9.375, 5.482, 22.425], [2.436, 4.505, 18.535], [5.882, 9.266, 23.817], [9.372, 4.012, 23.817], [0.627, 10.409, 24.232], [4.574, 10.483, 11.434], [2.27, 1.797, 18.701], [7.235, 4.335, 14.432], [7.231, 6.171, 15.889], [6.01, 7.993, 20.106], [5.211, 5.565, 13.393], [4.118, 6.796, 20.603], [6.014, 10.354, 14.425], [0.654, 8.215, 17.065], [9.48, 3.66, 14.343], [7.633, 6.787, 20.653], [0.559, 0.584, 18.849], [7.455, 7.751, 14.758], [4.242, 4.077, 20.308], [2.382, 4.36, 13.663], [6.918, 9.512, 10.485], [5.898, 8.621, 15.389], [5.929, 8.855, 12.85], [-0.189, 9.838, 15.224], [3.313, 6.612, 15.347], [5.672, 2.549, 16.625], [8.081, 9.538, 14.476], [3.452, 5.874, 13.654], [4.234, 0.345, 14.343], [9.26, 7.673, 15.59], [4.59, 9.224, 19.692]]}, "notes_on_the_results": {"known_limit": "Where our DFT code holds a lanthanide's 4f shell in the core, it uses pslibrary's PAW files with an added f projector. That projector was set by agreement with VASP, so a repeat in VASP isn't wholly independent. "}, "run_times": ["melt and quench of 2 cells with the learned potential PET-MAD, 64 runs (170 atoms): 2,063 to 6,745 s each on 4 vCPUs (AMD EPYC, Intel Xeon).", "r²SCAN relaxation in our DFT code, 128 runs (170 atoms): 132 to 729 s each on 16 vCPUs (AMD EPYC, Intel Xeon).", "HSE06 single point in our DFT code, 4 runs (170 atoms): 686 to 1,830 s each on 16 vCPUs (AMD EPYC, Intel Xeon)."]}